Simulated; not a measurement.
{"formula": "V3Pd2", "space_group": "I4/mmm", "property": "orbital make-up of the electronic states", "method": {"name": "r²SCAN, with Löwdin's projections of the states", "program": "our DFT code", "known_error": "In our tests on 61 crystals, our DFT code and VASP agreed within 0.05 eV on a centre and 1 point on a share nine times in ten, but another choice of orbitals often changes a share by 10 to 60% of itself, and typically moves a centre by 0.1 eV, or by 0.3 for an early metal's d and 0.7 for a metal's p."}, "notes": ["Our DFT code projects the states on free atoms' orbitals, made orthogonal by Löwdin's method, and our own script averages over energy, so counts and shares are approximate.", "A shell's centre is the mean energy of the middle 80% of its filled states, over all its element's atoms, and its marks are the means around their 10% and 90% points. Its count includes its share of the bonds, so a formally empty shell has one too.", "Energies are from the Fermi level, and states are counted down to −12 eV, or −17 for V 3d. A shell may have gaps between its marks, so its centre is a mean and needn't be a level. Weight in a distant band can pull a mark far out, and the centre too.", "Densities of states are of both spins, and are converged to about 5%, except beside narrow peaks and in dips. Those at the Fermi level are averaged over about 0.1 eV, so beside a steep edge they take in its tail.", "The rest of the states lies in shells that aren't named, such as most elements' outer s, or in no orbital, as between the atoms. Most metals' empty p shells aren't projected on, so their neighbours' counts and shares take in part of that weight.", "The remaining notes are on the crystal's structure and ground state.", "r²SCAN can give a metal moments that are too large, or that the real one lacks, and can choose the wrong order."], "structure": {"cell": {"a": 2.995, "c": 15.686}, "sites": [["V", "2a", 0, 0, 0], ["V", "4e", 0, 0, 0.4084], ["Pd", "4e", 0, 0, 0.1895]], "relaxed_in": "r²SCAN", "starting_structure": "a calculated one from the Open Quantum Materials Database"}, "values": {"filled_shells": {"V 3d": {"electrons_per_atom": 3.9, "centre_eV": -1.91, "lower_mark_eV": -4.0, "upper_mark_eV": -0.5}, "Pd 4d": {"electrons_per_atom": 9.3, "centre_eV": -3.39, "lower_mark_eV": -4.9, "upper_mark_eV": -1.4}}, "states_at_the_fermi_level_per_eV_per_atom": 0.77, "mean_states_per_eV_per_atom_in_ranges_from_the_fermi_level": {"−1.5 to 0 eV": 1.05, "−0.3 to 0 eV": 0.73, "0 to 0.3 eV": 0.76, "0 to 1.5 eV": 1.07}, "shares_at_the_fermi_level_percent": {"V 3d": 69, "Pd 4d": 16, "the rest": 15}, "states_at_the_fermi_level_per_eV_per_atom_of_its_element": {"V 3d": 0.88, "Pd 4d": 0.31}}, "ground_state": {"method": "r²SCAN", "program": "our DFT code", "energy_above_hull_meV_per_atom": 0, "magnetic_order": "antiferromagnetic"}, "notes_on_the_results": {"notes": ["Within 1.5 eV of the Fermi level the density of states, per eV and atom and averaged over about 0.1 eV, is highest (1.72) at +1.45 eV. Within 1.5 eV of the Fermi level it is lowest (0.71) at +0.30 eV."]}, "run_times": {"this_property": ["Our DFT code, r²SCAN single point with density of states (10 atoms, 9×9×9 k-mesh, 16×16×16 k-mesh for the density of states, spin-polarised): 81 s on 16 vCPUs (AMD EPYC)."]}}